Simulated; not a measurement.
{"formula": "MgTi2O5", "space_group": "Cmcm", "property": "the gap and the moments in a hybrid functional", "method": {"name": "a hybrid functional, starting from the crystal as relaxed in r²SCAN", "program": "dft", "settings": {"hybrid": "r2SCAN0"}, "run_in": "r²SCAN0", "as_run": ["The DFT code calculated the crystal as relaxed in r²SCAN, with no atom moved, in r²SCAN0, which has 25% exact exchange at every range, with the rest of exchange and correlation from r²SCAN."], "in_general": "Bands and any moments are made self-consistent in the hybrid from the ground state's magnetic order, with atoms held and without spin–orbit coupling. The less a crystal screens, the more exact exchange it needs. In our tests against 125 nonmagnetic solids' measured gaps, HSE06 was mostly nearer where PBE0 gave under 5 eV, which averaged 0.5 too wide. PBE0 was nearer above. Beyond 6.5 eV both fell short. The DFT code gives the levels and the moments, and our own scripts find the band edges among them.", "caveats": ["Real samples have Mg and Ti partly exchanged. This is the fully ordered structure."]}, "notes": ["The DFT code calculated the crystal as relaxed in r²SCAN, with no atom moved, in r²SCAN0, which has 25% exact exchange at every range, with the rest of exchange and correlation from r²SCAN."], "structure": {"cell": {"a": 3.728, "b": 9.724, "c": 10.015}, "sites": [["Mg", "4c", 0, 0.196, 0.25], ["Ti", "8f", 0, 0.1328, 0.5672], ["O", "4c", 0, 0.7833, 0.25], ["O", "8f", 0, 0.0465, 0.113], ["O", "8f", 0, 0.3137, 0.0623]], "relaxed_in": "r²SCAN", "starting_structure": "a calculated one from the Materials Project"}, "values": {"band_gap_by_r²SCAN0_in_eV": 5.56}, "notes_on_the_results": {"notes": ["Band gap (r²SCAN0): 5.56 eV, indirect, from Γ to the zone-boundary point k = (0, 1, 0). The least direct gap is 5.61 eV, at Γ. r²SCAN's own gap is 3.26 eV, and its least direct gap is 3.31 eV. Here k is in the reciprocal axes of the conventional cell."]}, "run_times": {"this_calculation": ["r²SCAN0 single point with band energies (16 atoms, 30 k-points, bands at 5 k-points): 52 s on 16 vCPUs (Intel Xeon)."]}}